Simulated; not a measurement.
{"series": "Fluorite oxides with 1 Ca on cation sites and 1 anion vacancy, in a cell of 32 formula units, as a (001) film at +1% strain", "what_changes": "the host", "about": "These values are gathered from the members' own records, and the series may have further members that aren't given here. A pair of members is compared in the methods that have both. The methods disagree on it if two put it in opposite orders, each by more than any stated margin, and it's otherwise too close to tell if one is within that margin. Signs are counted likewise. A percentage is null where the mean size is within the margin. Agreement between methods doesn't show that they're right.", "quantities": [{"quantity": "the monoclinic (P2₁/c) phase's energy over that of the polar phase in the film's named orientation, in meV per formula unit", "methods_and_checks": ["DFT, from structures that the learned potential PET-MAD proposed. Each semilocal functional has its own relaxations, and any other method is a single point on those of r²SCAN+rVV10. A film is a bulk cell, strained from its own composition's stress-free polar phase. This phase takes its lowest orientation on that plane in r²SCAN+rVV10, while the polar one that it's set against isn't turned. The other methods mostly keep that orientation, which needn't be their lowest. The nearest checks against measurements follow, for r²SCAN+rVV10. The tetragonal phase's energy over the monoclinic's at 0 K, against the heats of that change in hot HfO2 and ZrO2: 28% too high on 2 values (mark 30%); the change is 98% off. This missed our marks. Whether the dopants with which one lab found a high remanent polarisation (Y, La, Sr, Ba, Nd, Sm and Er) favour polar over monoclinic HfO2, at 6.25%, more than those with a low one (Al, Ga, In, Mg, Co and Ni): 42 of 42 pairs go the right way. This met our marks. The order within either group wasn't tested. Which way HfO2's phases move with more Y, Sr, Ba, Mg or Ce, against experiment: 5 of 6 go the right way. This met our marks. The wrong one is Mg's."], "members": [{"member": "Hf0.5Zr0.5O2", "r²SCAN+rVV10": -31.2, "r²SCAN": -44.0, "PBEsol": -47.8, "LDA": -37.9, "HSE06": -53.1}, {"member": "HfO2", "r²SCAN+rVV10": -36.5, "r²SCAN": -49.9, "PBEsol": -52.2, "LDA": -43.2, "HSE06": -55.6}, {"member": "ZrO2", "r²SCAN+rVV10": -28.8, "r²SCAN": -41.1, "PBEsol": -46.1, "LDA": -35.6, "HSE06": -52.0}], "agreement": {"margin": 2.0, "all methods": {"on_each_member's_sign": {"agree": 3, "disagree": 0}, "on_each_pair's_order": {"agree": 2, "disagree": 0, "too_close_to_tell": 1}}, "r²SCAN against r²SCAN+rVV10": {"on_each_member's_sign": {"agree": 3, "disagree": 0}, "on_each_pair's_order": {"agree": 3, "disagree": 0}, "mean_difference": -12.8, "mean_absolute_difference_as_percent_of_the_mean_size": 39.9, "mean_absolute_difference_in_changes_between_members_as_percent_of_their_mean_size": 14.3}, "PBEsol against r²SCAN+rVV10": {"on_each_member's_sign": {"agree": 3, "disagree": 0}, "on_each_pair's_order": {"agree": 2, "disagree": 0, "too_close_to_tell": 1}, "mean_difference": -16.5, "mean_absolute_difference_as_percent_of_the_mean_size": 51.4, "mean_absolute_difference_in_changes_between_members_as_percent_of_their_mean_size": 20.8}, "LDA against r²SCAN+rVV10": {"on_each_member's_sign": {"agree": 3, "disagree": 0}, "on_each_pair's_order": {"agree": 3, "disagree": 0}, "mean_difference": -6.73, "mean_absolute_difference_as_percent_of_the_mean_size": 20.9, "mean_absolute_difference_in_changes_between_members_as_percent_of_their_mean_size": 1.3}, "HSE06 against r²SCAN+rVV10": {"on_each_member's_sign": {"agree": 3, "disagree": 0}, "on_each_pair's_order": {"agree": 2, "disagree": 0, "too_close_to_tell": 1}, "mean_difference": -21.4, "mean_absolute_difference_as_percent_of_the_mean_size": 66.5, "mean_absolute_difference_in_changes_between_members_as_percent_of_their_mean_size": 53.2}}}, {"quantity": "the best-oriented polar phase's energy over that of the polar phase in the film's named orientation, in meV per formula unit", "methods_and_checks": ["DFT, from structures that the learned potential PET-MAD proposed. Each semilocal functional has its own relaxations, and any other method is a single point on those of r²SCAN+rVV10. A film is a bulk cell, strained from its own composition's stress-free polar phase. This phase takes its lowest orientation on that plane in r²SCAN+rVV10, while the polar one that it's set against isn't turned. The other methods mostly keep that orientation, which needn't be their lowest. The nearest checks against measurements follow, for r²SCAN+rVV10. The tetragonal phase's energy over the monoclinic's at 0 K, against the heats of that change in hot HfO2 and ZrO2: 28% too high on 2 values (mark 30%); the change is 98% off. This missed our marks. Whether the dopants with which one lab found a high remanent polarisation (Y, La, Sr, Ba, Nd, Sm and Er) favour polar over monoclinic HfO2, at 6.25%, more than those with a low one (Al, Ga, In, Mg, Co and Ni): 42 of 42 pairs go the right way. This met our marks. The order within either group wasn't tested. Which way HfO2's phases move with more Y, Sr, Ba, Mg or Ce, against experiment: 5 of 6 go the right way. This met our marks. The wrong one is Mg's."], "members": [{"member": "Hf0.5Zr0.5O2", "r²SCAN+rVV10": -5.7, "r²SCAN": -5.5, "PBEsol": -5.3, "LDA": -5.3, "HSE06": -4.7}, {"member": "HfO2", "r²SCAN+rVV10": -5.9, "r²SCAN": -5.8, "PBEsol": -5.5, "LDA": -5.6, "HSE06": -2.6}, {"member": "ZrO2", "r²SCAN+rVV10": -5.4, "r²SCAN": -5.3, "PBEsol": -5.1, "LDA": -5.0, "HSE06": -6.0}], "agreement": {"margin": 2.0, "all methods": {"on_each_member's_sign": {"agree": 3, "disagree": 0}, "on_each_pair's_order": {"agree": 0, "disagree": 0, "too_close_to_tell": 3}}, "r²SCAN against r²SCAN+rVV10": {"on_each_member's_sign": {"agree": 3, "disagree": 0}, "on_each_pair's_order": {"agree": 0, "disagree": 0, "too_close_to_tell": 3}, "mean_difference": 0.133, "mean_absolute_difference_as_percent_of_the_mean_size": 2.4, "mean_absolute_difference_in_changes_between_members_as_percent_of_their_mean_size": null}, "PBEsol against r²SCAN+rVV10": {"on_each_member's_sign": {"agree": 3, "disagree": 0}, "on_each_pair's_order": {"agree": 0, "disagree": 0, "too_close_to_tell": 3}, "mean_difference": 0.367, "mean_absolute_difference_as_percent_of_the_mean_size": 6.5, "mean_absolute_difference_in_changes_between_members_as_percent_of_their_mean_size": null}, "LDA against r²SCAN+rVV10": {"on_each_member's_sign": {"agree": 3, "disagree": 0}, "on_each_pair's_order": {"agree": 0, "disagree": 0, "too_close_to_tell": 3}, "mean_difference": 0.367, "mean_absolute_difference_as_percent_of_the_mean_size": 6.5, "mean_absolute_difference_in_changes_between_members_as_percent_of_their_mean_size": null}, "HSE06 against r²SCAN+rVV10": {"on_each_member's_sign": {"agree": 3, "disagree": 0}, "on_each_pair's_order": {"agree": 0, "disagree": 0, "too_close_to_tell": 3}, "mean_difference": 1.23, "mean_absolute_difference_as_percent_of_the_mean_size": 28.8, "mean_absolute_difference_in_changes_between_members_as_percent_of_their_mean_size": null}}}, {"quantity": "the polar phase's gap, in eV", "methods_and_checks": ["DFT, from structures that the learned potential PET-MAD proposed. Each semilocal functional has its own relaxations, and any other method is a single point on those of r²SCAN+rVV10. A film is a bulk cell, strained from its own composition's stress-free polar phase. The gap counts a defect's level. The nearest checks against measurements follow. The HSE06 gap, against a film of Hf0.5Zr0.5O2: 6% too high on 1 value (mark 10%). This met our marks."], "members": [{"member": "Hf0.5Zr0.5O2", "r²SCAN+rVV10": 3.93, "r²SCAN": 4.01, "PBEsol": 3.54, "LDA": 3.5, "HSE06": 5.08}, {"member": "HfO2", "r²SCAN+rVV10": 4.02, "r²SCAN": 4.11, "PBEsol": 3.63, "LDA": 3.57, "HSE06": 5.19}, {"member": "ZrO2", "r²SCAN+rVV10": 3.86, "r²SCAN": 3.93, "PBEsol": 3.48, "LDA": 3.43, "HSE06": 5.0}], "agreement": {"margin": 0.03, "all methods": {"on_each_member's_sign": {"agree": 3, "disagree": 0}, "on_each_pair's_order": {"agree": 3, "disagree": 0}}, "r²SCAN against r²SCAN+rVV10": {"on_each_member's_sign": {"agree": 3, "disagree": 0}, "on_each_pair's_order": {"agree": 3, "disagree": 0}, "mean_difference": 0.08, "mean_absolute_difference_as_percent_of_the_mean_size": 2.0, "mean_absolute_difference_in_changes_between_members_as_percent_of_their_mean_size": 12.5}, "PBEsol against r²SCAN+rVV10": {"on_each_member's_sign": {"agree": 3, "disagree": 0}, "on_each_pair's_order": {"agree": 3, "disagree": 0}, "mean_difference": -0.387, "mean_absolute_difference_as_percent_of_the_mean_size": 9.8, "mean_absolute_difference_in_changes_between_members_as_percent_of_their_mean_size": 6.3}, "LDA against r²SCAN+rVV10": {"on_each_member's_sign": {"agree": 3, "disagree": 0}, "on_each_pair's_order": {"agree": 3, "disagree": 0}, "mean_difference": -0.437, "mean_absolute_difference_as_percent_of_the_mean_size": 11.1, "mean_absolute_difference_in_changes_between_members_as_percent_of_their_mean_size": 12.5}, "HSE06 against r²SCAN+rVV10": {"on_each_member's_sign": {"agree": 3, "disagree": 0}, "on_each_pair's_order": {"agree": 3, "disagree": 0}, "mean_difference": 1.15, "mean_absolute_difference_as_percent_of_the_mean_size": 29.3, "mean_absolute_difference_in_changes_between_members_as_percent_of_their_mean_size": 18.8}}}, {"quantity": "the barrier to uniform reversal by the tetragonal structure, in meV per formula unit", "methods_and_checks": ["DFT, from structures that the learned potential PET-MAD proposed. Each semilocal functional has its own relaxations, and any other method is a single point on those of r²SCAN+rVV10. A film is a bulk cell, strained from its own composition's stress-free polar phase. A barrier is its top over the starting state, so it leaves out the larger climb from any lower structure on the way. Barriers have no measured values. The nearest checks against measurements follow, for r²SCAN+rVV10. The steepest slope of a uniform reversal's energy against its polarisation, on the route where it's least, against the coercive fields along c of (111) HfO2 films with Ce, Y or Zr: 7.7 times as large on 5 values (mark 50%). This missed our marks. Films switch by nuclei and moving walls."], "members": [{"member": "Hf0.5Zr0.5O2", "note": "Its own record lists a doubt. In r²SCAN the band by the tetragonal structure settled on another way than in r²SCAN+rVV10, so its top (48.9 meV per formula unit) isn't counted as this route's barrier. In PBEsol the band by the tetragonal structure settled on another way than in r²SCAN+rVV10, so its top (48.1 meV per formula unit) isn't counted as this route's barrier.", "r²SCAN+rVV10": 50.1, "LDA": 48.3, "HSE06": 45.7}, {"member": "HfO2", "r²SCAN+rVV10": 70.3, "r²SCAN": 67.5, "PBEsol": 65.5, "LDA": 67.0, "HSE06": 66.9}, {"member": "ZrO2", "note": "Its own record lists a doubt. In r²SCAN the band by the tetragonal structure settled on another way than in r²SCAN+rVV10, so its top (31.7 meV per formula unit) isn't counted as this route's barrier.", "r²SCAN+rVV10": 31.2, "PBEsol": 33.4, "LDA": 30.9, "HSE06": 30.2}], "agreement": {"margin": 2.0, "all methods": {"on_each_member's_sign": {"agree": 3, "disagree": 0}, "on_each_pair's_order": {"agree": 3, "disagree": 0}}, "LDA against r²SCAN+rVV10": {"on_each_member's_sign": {"agree": 3, "disagree": 0}, "on_each_pair's_order": {"agree": 3, "disagree": 0}, "mean_difference": -1.8, "mean_absolute_difference_as_percent_of_the_mean_size": 3.6, "mean_absolute_difference_in_changes_between_members_as_percent_of_their_mean_size": 7.7}, "HSE06 against r²SCAN+rVV10": {"on_each_member's_sign": {"agree": 3, "disagree": 0}, "on_each_pair's_order": {"agree": 3, "disagree": 0}, "mean_difference": -2.93, "mean_absolute_difference_as_percent_of_the_mean_size": 5.8, "mean_absolute_difference_in_changes_between_members_as_percent_of_their_mean_size": 8.7}, "PBEsol against r²SCAN+rVV10": {"on_each_member's_sign": {"agree": 2, "disagree": 0}, "on_each_pair's_order": {"agree": 1, "disagree": 0}, "mean_difference": -1.3, "mean_absolute_difference_as_percent_of_the_mean_size": 6.9, "mean_absolute_difference_in_changes_between_members_as_percent_of_their_mean_size": 17.9}}}, {"quantity": "the barrier to uniform reversal across the cation planes, in meV per formula unit", "methods_and_checks": ["DFT, from structures that the learned potential PET-MAD proposed. Each semilocal functional has its own relaxations, and any other method is a single point on those of r²SCAN+rVV10. A film is a bulk cell, strained from its own composition's stress-free polar phase. A barrier is its top over the starting state, so it leaves out the larger climb from any lower structure on the way. Barriers have no measured values. The nearest checks against measurements follow, for r²SCAN+rVV10. The steepest slope of a uniform reversal's energy against its polarisation, on the route where it's least, against the coercive fields along c of (111) HfO2 films with Ce, Y or Zr: 7.7 times as large on 5 values (mark 50%). This missed our marks. Films switch by nuclei and moving walls."], "members": [{"member": "Hf0.5Zr0.5O2", "r²SCAN+rVV10": 152.6, "r²SCAN": 167.1, "PBEsol": 154.4, "LDA": 148.4, "HSE06": 184.8}, {"member": "HfO2", "r²SCAN+rVV10": 167.5, "r²SCAN": 182.4, "PBEsol": 168.7, "LDA": 162.5, "HSE06": 199.4}, {"member": "ZrO2", "r²SCAN+rVV10": 135.5, "r²SCAN": 149.9, "PBEsol": 139.0, "LDA": 132.4, "HSE06": 170.5}], "agreement": {"margin": 2.0, "all methods": {"on_each_member's_sign": {"agree": 3, "disagree": 0}, "on_each_pair's_order": {"agree": 3, "disagree": 0}}, "r²SCAN against r²SCAN+rVV10": {"on_each_member's_sign": {"agree": 3, "disagree": 0}, "on_each_pair's_order": {"agree": 3, "disagree": 0}, "mean_difference": 14.6, "mean_absolute_difference_as_percent_of_the_mean_size": 9.6, "mean_absolute_difference_in_changes_between_members_as_percent_of_their_mean_size": 1.6}, "PBEsol against r²SCAN+rVV10": {"on_each_member's_sign": {"agree": 3, "disagree": 0}, "on_each_pair's_order": {"agree": 3, "disagree": 0}, "mean_difference": 2.17, "mean_absolute_difference_as_percent_of_the_mean_size": 1.4, "mean_absolute_difference_in_changes_between_members_as_percent_of_their_mean_size": 7.2}, "LDA against r²SCAN+rVV10": {"on_each_member's_sign": {"agree": 3, "disagree": 0}, "on_each_pair's_order": {"agree": 3, "disagree": 0}, "mean_difference": -4.1, "mean_absolute_difference_as_percent_of_the_mean_size": 2.7, "mean_absolute_difference_in_changes_between_members_as_percent_of_their_mean_size": 5.9}, "HSE06 against r²SCAN+rVV10": {"on_each_member's_sign": {"agree": 3, "disagree": 0}, "on_each_pair's_order": {"agree": 3, "disagree": 0}, "mean_difference": 33.0, "mean_absolute_difference_as_percent_of_the_mean_size": 21.8, "mean_absolute_difference_in_changes_between_members_as_percent_of_their_mean_size": 9.7}}}, {"quantity": "the barrier on the lowest free path found, in meV per formula unit", "methods_and_checks": ["DFT, from structures that the learned potential PET-MAD proposed. Each semilocal functional has its own relaxations, and any other method is a single point on those of r²SCAN+rVV10. A film is a bulk cell, strained from its own composition's stress-free polar phase. A barrier is its top over the starting state, so it leaves out the larger climb from any lower structure on the way. On a free path the rows of atoms needn't reverse in step, so its barrier depends on the cell's size. The main method is r²SCAN+rVV10. The other methods have only the saddle that is highest in the main one. Barriers have no measured values. The nearest checks against measurements follow, for r²SCAN+rVV10. The steepest slope of a uniform reversal's energy against its polarisation, on the route where it's least, against the coercive fields along c of (111) HfO2 films with Ce, Y or Zr: 7.7 times as large on 5 values (mark 50%). This missed our marks. Films switch by nuclei and moving walls."], "members": [{"member": "Hf0.5Zr0.5O2", "note": "Its own record lists a doubt. In PET-MAD the free path passes through a structure 32 meV per formula unit below both polar states. The barrier that is given counts from the start, and the climb out of that structure is larger. On the free path HSE06 has only a point at the r²SCAN+rVV10 top, and is much lower there. Its own top may lie elsewhere on that path and be higher.", "r²SCAN+rVV10": 27.8, "r²SCAN": 21.3, "PBEsol": 25.0, "LDA": 33.4, "HSE06": 19.1}, {"member": "HfO2", "note": "Its own record lists a doubt. In PET-MAD the free path passes through a structure 40 meV per formula unit below both polar states. The barrier that is given counts from the start, and the climb out of that structure is larger. On the free path HSE06 has only a point at the r²SCAN+rVV10 top, and is much lower there. Its own top may lie elsewhere on that path and be higher.", "r²SCAN+rVV10": 32.2, "r²SCAN": 20.1, "PBEsol": 22.6, "LDA": 34.1, "HSE06": 19.5}, {"member": "ZrO2", "note": "Its own record lists a doubt. The structure found as the free path's top lies no higher than an end of its path in HSE06 (10.5 meV per formula unit), so it's no top there, and isn't given as a barrier.", "r²SCAN+rVV10": 27.7, "r²SCAN": 18.3, "PBEsol": 19.2, "LDA": 29.1}], "agreement": {"margin": 2.0, "all methods": {"on_each_member's_sign": {"agree": 3, "disagree": 0}, "on_each_pair's_order": {"agree": 0, "disagree": 1, "too_close_to_tell": 2}}, "r²SCAN against r²SCAN+rVV10": {"on_each_member's_sign": {"agree": 3, "disagree": 0}, "on_each_pair's_order": {"agree": 0, "disagree": 0, "too_close_to_tell": 3}, "mean_difference": -9.33, "mean_absolute_difference_as_percent_of_the_mean_size": 31.9, "mean_absolute_difference_in_changes_between_members_as_percent_of_their_mean_size": 124.4}, "PBEsol against r²SCAN+rVV10": {"on_each_member's_sign": {"agree": 3, "disagree": 0}, "on_each_pair's_order": {"agree": 1, "disagree": 1, "too_close_to_tell": 1}, "mean_difference": -6.97, "mean_absolute_difference_as_percent_of_the_mean_size": 23.8, "mean_absolute_difference_in_changes_between_members_as_percent_of_their_mean_size": 151.1}, "LDA against r²SCAN+rVV10": {"on_each_member's_sign": {"agree": 3, "disagree": 0}, "on_each_pair's_order": {"agree": 1, "disagree": 0, "too_close_to_tell": 2}, "mean_difference": 2.97, "mean_absolute_difference_as_percent_of_the_mean_size": 10.1, "mean_absolute_difference_in_changes_between_members_as_percent_of_their_mean_size": 93.3}, "HSE06 against r²SCAN+rVV10": {"on_each_member's_sign": {"agree": 2, "disagree": 0}, "on_each_pair's_order": {"agree": 0, "disagree": 0, "too_close_to_tell": 1}, "mean_difference": -10.7, "mean_absolute_difference_as_percent_of_the_mean_size": 35.7, "mean_absolute_difference_in_changes_between_members_as_percent_of_their_mean_size": 90.9}}}, {"quantity": "the polarisation that reverses by the tetragonal structure, in μC/cm²", "methods_and_checks": ["DFT, from structures that the learned potential PET-MAD proposed. Each semilocal functional has its own relaxations, and any other method is a single point on those of r²SCAN+rVV10. A film is a bulk cell, strained from its own composition's stress-free polar phase. The nearest checks against measurements follow, for r²SCAN+rVV10. The polarisation by the tetragonal route, against spontaneous ones inferred from Y-doped HfO2 films: 12% off on 3 values (mark 20%). This met our marks. That polarisation, against √3 times the remanent one of (111) HfO2 films with Ce, Y or Zr: 2.1 times as large on 5 values (mark 20%); the changes are 46% off; 2 of 2 go the right way. This missed our marks. A remanent value counts only the part of a film that is polar and switches."], "members": [{"member": "Hf0.5Zr0.5O2", "r²SCAN+rVV10": 45.7, "r²SCAN": 43.7, "PBEsol": 46.5, "LDA": 49.0}, {"member": "HfO2", "r²SCAN+rVV10": 46.3, "r²SCAN": 44.4, "PBEsol": 46.9, "LDA": 49.6}, {"member": "ZrO2", "r²SCAN+rVV10": 45.3, "r²SCAN": 43.1, "PBEsol": 46.2, "LDA": 48.6}], "agreement": {"margin": 0.3, "all methods": {"on_each_member's_sign": {"agree": 3, "disagree": 0}, "on_each_pair's_order": {"agree": 2, "disagree": 0, "too_close_to_tell": 1}}, "r²SCAN against r²SCAN+rVV10": {"on_each_member's_sign": {"agree": 3, "disagree": 0}, "on_each_pair's_order": {"agree": 3, "disagree": 0}, "mean_difference": -2.03, "mean_absolute_difference_as_percent_of_the_mean_size": 4.4, "mean_absolute_difference_in_changes_between_members_as_percent_of_their_mean_size": 30.0}, "PBEsol against r²SCAN+rVV10": {"on_each_member's_sign": {"agree": 3, "disagree": 0}, "on_each_pair's_order": {"agree": 2, "disagree": 0, "too_close_to_tell": 1}, "mean_difference": 0.767, "mean_absolute_difference_as_percent_of_the_mean_size": 1.7, "mean_absolute_difference_in_changes_between_members_as_percent_of_their_mean_size": 30.0}, "LDA against r²SCAN+rVV10": {"on_each_member's_sign": {"agree": 3, "disagree": 0}, "on_each_pair's_order": {"agree": 3, "disagree": 0}, "mean_difference": 3.3, "mean_absolute_difference_as_percent_of_the_mean_size": 7.2, "mean_absolute_difference_in_changes_between_members_as_percent_of_their_mean_size": 0.0}}}, {"quantity": "the polarisation that reverses across the cation planes, in μC/cm²", "methods_and_checks": ["DFT, from structures that the learned potential PET-MAD proposed. Each semilocal functional has its own relaxations, and any other method is a single point on those of r²SCAN+rVV10. A film is a bulk cell, strained from its own composition's stress-free polar phase. The nearest checks against measurements follow, for r²SCAN+rVV10. The polarisation by the tetragonal route, against spontaneous ones inferred from Y-doped HfO2 films: 12% off on 3 values (mark 20%). This met our marks. That polarisation, against √3 times the remanent one of (111) HfO2 films with Ce, Y or Zr: 2.1 times as large on 5 values (mark 20%); the changes are 46% off; 2 of 2 go the right way. This missed our marks. A remanent value counts only the part of a film that is polar and switches."], "members": [{"member": "Hf0.5Zr0.5O2", "r²SCAN+rVV10": 67.0, "r²SCAN": 68.4, "PBEsol": 66.6, "LDA": 66.0}, {"member": "HfO2", "r²SCAN+rVV10": 67.5, "r²SCAN": 68.9, "PBEsol": 67.1, "LDA": 66.4}, {"member": "ZrO2", "r²SCAN+rVV10": 66.4, "r²SCAN": 68.1, "PBEsol": 66.2, "LDA": 65.5}], "agreement": {"margin": 0.3, "all methods": {"on_each_member's_sign": {"agree": 3, "disagree": 0}, "on_each_pair's_order": {"agree": 2, "disagree": 0, "too_close_to_tell": 1}}, "r²SCAN against r²SCAN+rVV10": {"on_each_member's_sign": {"agree": 3, "disagree": 0}, "on_each_pair's_order": {"agree": 2, "disagree": 0, "too_close_to_tell": 1}, "mean_difference": 1.5, "mean_absolute_difference_as_percent_of_the_mean_size": 2.2, "mean_absolute_difference_in_changes_between_members_as_percent_of_their_mean_size": 27.3}, "PBEsol against r²SCAN+rVV10": {"on_each_member's_sign": {"agree": 3, "disagree": 0}, "on_each_pair's_order": {"agree": 3, "disagree": 0}, "mean_difference": -0.333, "mean_absolute_difference_as_percent_of_the_mean_size": 0.5, "mean_absolute_difference_in_changes_between_members_as_percent_of_their_mean_size": 18.2}, "LDA against r²SCAN+rVV10": {"on_each_member's_sign": {"agree": 3, "disagree": 0}, "on_each_pair's_order": {"agree": 3, "disagree": 0}, "mean_difference": -1.0, "mean_absolute_difference_as_percent_of_the_mean_size": 1.5, "mean_absolute_difference_in_changes_between_members_as_percent_of_their_mean_size": 18.2}}}]}